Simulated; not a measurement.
{"material": "amorphous B₃₄Al₂₅P₂₅Si₁₆ oxide", "family": "silicate glasses and oxynitrides", "design": {"base": "B", "second": "Al", "second_percent": 25, "third": "P", "third_percent": 25, "fourth": "Si", "fourth_percent": 16, "nitrogen": 0}, "nominal_atomic_percent": {"Al": 8.83, "B": 12.01, "O": 64.66, "P": 8.83, "Si": 5.65}, "method": "One cell of this glass, which learned potentials quenched from the melt and DFT then relaxed. One cell's values scatter about the glass's. Springs kept the hot anions from pairing. So fast a quench leaves more disorder than a real glass has, and the composition may really crystallise or unmix. VASP then calculated the cells in r²SCAN+rVV10 at one k-point, without spin. A cell counts as relaxed if no force is over 0.15 eV/Å. A learned potential proposes how the ions follow a strain or a field, and directions in which it slides are pinned. That can leave one cell's modulus a fifth too high. The moduli are Voigt's averages, an upper bound. Neighbours are counted within 1.32 times the cation's usual distance to its three nearest anions, and their means are over the cations. The mean bond length averages each kind of bond's median. The formation energy is from the elements' crystals and molecules, whose runs had their own cutoff and k-meshes, with no correction. The electrons' responses are plain r²SCAN's. The spectrum is of independent electrons on a finer mesh, with the empty bands raised by HSE06's shift. Tauc's line is fitted where α is 30,000 to 200,000 per cm, and no gap is given where it ends well below the cells' lowest transitions. The index is at 633 nm, from ε∞ in a finite field, with that spectrum's dispersion.", "check_against_measurements": {"summary": "Against measurements on dense films and bulk glasses of oxides and oxynitrides, this method's mean error, and its root-mean-square error in a change, were: density 1% low and 5% (45 cases); Young's modulus 18% low and 21% (29 cases); index 1% high and 3% (34 cases); dielectric constant κ 3% low and 37% (76 cases); Tauc gap 13% low and 23% (31 cases, and 1 with no value). Over amorphous materials of all sorts, they were 1% high and 2% for 50 bond lengths, and 1% high and 13% for 53 coordination numbers. No formation energy or thermal conductivity was compared.", "properties": {"density": {"bar": "met", "least_change_taken_as_resolved": "12%"}, "Young's modulus": {"bar": "missed, with an error in a change of 21% (23% among films), against a bar of 11% and 64% for predicting no change", "least_change_taken_as_resolved": "26%"}, "refractive index": {"bar": "missed, with an error in a change of 4.1% among films, against a bar of 3.5% and 19% for predicting no change", "least_change_taken_as_resolved": "7%"}, "dielectric constant κ": {"bar": "missed, with an error in a change of 37% (45% among films), against a bar of 15% and 90% for predicting no change", "least_change_taken_as_resolved": "57%"}, "Tauc gap": {"bar": "missed, with an error in a change of 23%, against a bar of 9% and 39% for predicting no change", "least_change_taken_as_resolved": "26%"}, "mean bond length": {"bar": "missed, with an error in a change of 2.7% among films, against a bar of 2% and 22% for predicting no change", "least_change_taken_as_resolved": "4%"}, "mean coordination number": {"bar": "missed, with an error in a change of 13% (15% among films), against a bar of 10% and 69% for predicting no change", "least_change_taken_as_resolved": "17%"}}}, "atoms_in_the_cell": {"Al": 9, "B": 12, "O": 64, "P": 9, "Si": 5}, "density_g_per_cm3": 2.348, "youngs_modulus_gpa": 56.793, "mean_coordination": 3.743, "mean_bond_length_angstrom": 1.567, "formation_energy_ev_per_atom": -2.711, "static_dielectric_constant": 4.35, "refractive_index": 1.511, "tauc_gap_ev": 7.564, "bulk_modulus_gpa": 33.698, "shear_modulus_gpa": 23.293, "electronic_dielectric_constant": 2.256, "hse06_gap_between_levels_at_gamma_ev": 6.257, "failures": [], "structure_from_the_learned_potential": {"cubic_cell_side_angstrom": 10.785, "positions_angstrom": {"Al": [[7.279, 4.936, 9.96], [7.204, 0.345, 5.182], [5.723, 10.171, 9.594], [0.584, 5.31, 8.487], [5.333, 2.568, 6.472], [1.031, 10.135, 10.616], [4.328, 0.371, 4.488], [0.108, 2.207, 5.515], [9.265, 4.193, 4.538]], "B": [[2.95, 3.033, 1.075], [9.601, 7.563, 1.909], [9.126, 7.275, 10.387], [4.753, 6.635, 8.426], [7.515, 8.987, 1.848], [9.325, 10.59, 1.283], [1.075, 8.029, 6.4], [5.063, 9.2, 2.424], [1.55, 7.378, 10.354], [6.778, 7.498, 9.65], [3.573, 0.681, 0.406], [3.246, 6.838, 6.487]], "O": [[5.359, 5.839, 4.005], [10.288, 9.908, 0.683], [1.943, 4.566, 7.675], [3.866, 6.226, 9.343], [0.83, 7.677, 5.058], [10.62, 7.516, 2.855], [1.238, 3.177, 4.647], [6.11, 6.691, 8.78], [3.661, 3.197, 6.633], [2.261, 7.683, 6.941], [2.354, 0.128, 0.576], [4.493, 6.365, 0.896], [3.87, 8.509, 2.116], [2.048, 2.86, 2.094], [4.664, 10.756, 10.78], [2.226, 2.222, 8.557], [7.083, 9.375, 5.19], [7.699, 4.961, 4.231], [8.858, 2.078, 8.646], [7.827, 6.698, 10.296], [9.594, 3.261, 5.923], [0.719, 1.21, 6.826], [10.536, 3.832, 8.993], [8.331, 8.165, 7.227], [10.363, 5.591, 4.389], [3.035, 1.363, 4.074], [10.365, 1.033, 4.266], [5.778, 4.566, 10.588], [9.115, 7.731, 4.831], [3.012, 6.349, 2.928], [3.908, 10.079, 5.875], [7.032, 0.449, 9.038], [4.614, 1.093, 7.527], [3.096, 4.308, 0.573], [5.026, 10.24, 3.233], [8.011, 10.165, 1.404], [9.873, 7.032, 0.7], [8.148, 4.586, 8.413], [5.696, 1.316, 5.199], [0.585, 0.46, 9.236], [6.835, 6.7, 5.744], [8.525, 3.75, 10.575], [6.646, 2.543, 7.656], [7.962, 0.974, 3.746], [1.136, 6.241, 9.794], [9.613, 1.044, 1.851], [4.001, 3.835, 9.023], [8.022, 0.67, 6.734], [1.431, 8.614, 9.89], [2.105, 7.259, 0.897], [10.321, 6.297, 7.493], [8.382, 7.996, 2.259], [2.504, 10.585, 7.877], [4.738, 9.523, 8.214], [3.624, 3.916, 3.852], [4.445, 6.83, 7.127], [6.21, 8.659, 1.942], [3.753, 2.044, 0.605], [5.925, 4.283, 5.885], [9.587, 8.023, 9.389], [0.137, 8.734, 7.094], [6.636, 8.737, 9.994], [3.069, 6.057, 5.404], [9.298, 3.064, 3.177]], "P": [[9.305, 1.545, 3.287], [9.058, 3.573, 9.139], [1.439, 0.937, 8.107], [6.467, 5.371, 5.005], [3.416, 7.112, 1.637], [2.996, 3.513, 7.954], [4.012, 10.521, 7.327], [10.404, 7.082, 4.322], [7.569, 1.401, 7.994]], "Si": [[2.43, 2.781, 3.672], [7.757, 8.055, 5.729], [4.244, 5.003, 10.434], [9.797, 7.78, 7.803], [3.753, 5.472, 4.079]]}}, "structure_relaxed_by_dft": {"cubic_cell_side_angstrom": 10.87, "positions_angstrom": {"Al": [[7.285, 5.028, 9.958], [7.298, 0.298, 5.265], [5.782, 10.253, 9.652], [0.584, 5.337, 8.593], [5.367, 2.581, 6.49], [1.063, 10.204, 10.615], [4.426, 0.375, 4.522], [0.101, 2.229, 5.549], [9.281, 4.183, 4.563]], "B": [[3.031, 3.008, 1.158], [9.635, 7.713, 1.988], [9.185, 7.385, 10.482], [4.768, 6.646, 8.54], [7.594, 9.195, 1.803], [9.424, 10.725, 1.198], [1.048, 8.061, 6.452], [5.105, 9.315, 2.364], [1.555, 7.394, 10.466], [6.836, 7.546, 9.686], [3.632, 0.665, 0.376], [3.275, 6.947, 6.567]], "O": [[5.418, 5.892, 4.059], [10.407, 10.078, 0.597], [1.951, 4.586, 7.801], [3.887, 6.2, 9.446], [0.781, 7.627, 5.137], [10.641, 7.536, 2.938], [1.262, 3.199, 4.725], [6.143, 6.67, 8.889], [3.749, 3.32, 6.757], [2.262, 7.782, 6.981], [2.398, 0.124, 0.458], [4.538, 6.378, 0.908], [3.95, 8.578, 2.008], [2.155, 2.808, 2.199], [4.742, 10.827, 10.862], [2.244, 2.204, 8.539], [7.147, 9.411, 5.303], [7.746, 5.008, 4.282], [8.868, 2.129, 8.71], [7.902, 6.767, 10.323], [9.636, 3.243, 5.939], [0.715, 1.213, 6.839], [10.551, 3.876, 9.015], [8.384, 8.153, 7.324], [10.379, 5.579, 4.425], [3.166, 1.463, 4.269], [10.482, 1.063, 4.283], [5.823, 4.573, 10.641], [9.149, 7.708, 4.921], [3.112, 6.484, 2.975], [4.017, 10.144, 5.892], [7.056, 0.478, 9.089], [4.602, 1.136, 7.498], [3.177, 4.297, 0.683], [4.994, 10.324, 3.211], [8.092, 10.309, 1.211], [9.862, 7.194, 0.764], [8.158, 4.626, 8.411], [5.809, 1.302, 5.237], [0.631, 0.418, 9.22], [6.868, 6.714, 5.827], [8.547, 3.848, 10.591], [6.668, 2.551, 7.691], [8.088, 0.821, 3.802], [1.105, 6.253, 9.929], [9.7, 1.03, 1.899], [3.944, 3.801, 9.198], [8.086, 0.681, 6.813], [1.452, 8.634, 9.996], [2.157, 7.264, 0.912], [10.42, 6.34, 7.604], [8.488, 8.297, 2.363], [2.531, 10.673, 7.821], [4.777, 9.674, 8.264], [3.629, 4.024, 3.927], [4.448, 6.934, 7.262], [6.29, 8.856, 1.885], [3.812, 2.019, 0.642], [5.974, 4.293, 5.902], [9.681, 8.1, 9.475], [0.099, 8.772, 7.133], [6.669, 8.793, 9.984], [3.149, 6.163, 5.475], [9.259, 3.016, 3.231]], "P": [[9.374, 1.501, 3.329], [9.073, 3.638, 9.164], [1.464, 0.924, 8.093], [6.514, 5.402, 5.054], [3.479, 7.163, 1.632], [3.014, 3.54, 8.053], [4.056, 10.624, 7.333], [10.433, 7.069, 4.391], [7.601, 1.427, 8.051]], "Si": [[2.495, 2.831, 3.788], [7.804, 8.066, 5.823], [4.276, 4.984, 10.556], [9.87, 7.821, 7.891], [3.799, 5.578, 4.136]]}}, "run_times": ["melt and quench on the learned potential PET-MAD-S 1.6 (with VASP's single points, to correct its pressure), 6 runs (96 to 102 atoms): 6,883 to 9,800 s each on 4 vCPUs (AMD EPYC).", "r²SCAN+rVV10 relaxation in VASP, 6 runs (96 to 102 atoms): 243 to 896 s each on 16 vCPUs (AMD EPYC, Intel Xeon).", "r²SCAN response to a field in VASP, 4 runs (99 to 102 atoms): 795 to 2,041 s each on 16 vCPUs (AMD EPYC, Intel Xeon).", "r²SCAN response to a field in VASP (again, by damped steps, as the Born charges had missed their sum rule), 4 runs (99 to 102 atoms): 911 to 3,360 s each on 16 vCPUs (AMD EPYC, Intel Xeon).", "r²SCAN+rVV10 force constants in VASP, 4 runs (99 to 102 atoms): 542 to 633 s each on 16 vCPUs (AMD EPYC, Intel Xeon).", "r²SCAN+rVV10 elastic constants in VASP, 6 runs (96 to 102 atoms): 881 to 977 s each on 16 vCPUs (AMD EPYC, Intel Xeon).", "HSE06 levels in VASP, 4 runs (99 to 102 atoms): 153 to 226 s each on 16 vCPUs (AMD EPYC, Intel Xeon).", "r²SCAN optical spectrum in VASP, 4 runs (99 to 102 atoms): 445 to 806 s each on 16 vCPUs (AMD EPYC)."]}